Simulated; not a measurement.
{"film": "amorphous In–Ga–Zn oxide (In:Ga:Zn = 1:3:2)", "defect": "a proton", "series": "Protons in whole cells of amorphous In–Ga–Zn oxides, from film to film", "method": "Plane-wave PAW DFT in our DFT code, at the one k-point (¼, ¼, ¼) and at the film's own fixed lattice. r²SCAN found the structures, with the middle of a smooth cutoff at 330 eV in the searches and then at 540 eV. HSE06, DD-PBE0 and HISS are single points at those structures, at 510 eV. DD-PBE0 has 1/ε∞ = 0.294 of exact exchange, by the film's calculated ε∞, and HISS is a double range-separated hybrid. An even number of electrons was relaxed without spin, and then tested for a lower magnetic state in r²SCAN, but not in the hybrids. \"HSE06, relaxed\" has each structure converged again in HSE06. The search alone was at the k-point (½, ½, ½). A site is named by the metals about its O in the perfect film. The proton was relaxed from three starts on every O, and from more on the lower ones, with no anneal of the film. The hydride was relaxed in holes throughout the cell, and again about the lowest. A minimum or a hop wasn't kept if its atoms that move over 0.5 Å are 20 or more, and form a chain across the cell, and so join their own images. A glass can relax for good when it's disturbed. So at low or limiting minima the defect was undone and the film relaxed, and any gain of over 0.05 eV was added back there, and at each minimum that is nearer to that film than to the first. That test can miss a gain, so a low site may still owe some of its depth to one. It can also find a gain that a form hadn't taken, which puts that form too high. At −1, H was also searched throughout the cell as a hydroxyl beside two electrons that metals trap, mostly by drawing two metals together as the O between them made way. That search was at (¼, ¼, ¼), and passed over any form whose undoing left the glass itself lower. Each such form has its own correction for images. It had no hops, so how fast it arises is unknown. The table's energies are r²SCAN single points at 540 eV on the search's structures. An O's lowest minimum may also be one that the search for hops came upon, and the low sites were searched hardest. The cell's lowest were relaxed again at 540 eV. A linear fit of ours, of the hybrids' energies to interatomic distances, then picked any further minima of charge +1 that a hybrid might put under the lowest, and up to three of those were converged too. One was passed over if it lay in another relaxed film, or if its own or a neighbour's undoing showed a gain in r²SCAN, or by that fit one of over half its depth in a hybrid. No value is the fit's. A formation energy has the Fermi level at the same method's conduction edge, with the atoms at rest, counts O from ½O₂ and H from ½H₂, and has Kumagai and Oba's correction for a charge's images, as the mean over the cell's converged structures at that charge. The level is the Fermi level at which the lowest forms that were found at the two charges tie, wherever they lie in the cell. It's counted from that edge, so one in the gap is negative. Lengths, charges and harmonic wavenumbers are r²SCAN's. In, Ga and Zn count as bonded to O within 2.65, 2.35 and 2.5 Å, and to H within 2.45, 2.2 and 2.25. A bond to O is broken or made if it passes that by 0.15 Å on both sides.", "film's_making": "The film is modelled by 8 cubic, periodic and stoichiometric cells of 168 atoms, with no surface and no hydrogen of their own. A learned potential cooled each from a melt, at 10 K/ps from 1,900 to 700 K, at no pressure. r²SCAN relaxed the cells to zero pressure, though a cube keeps a shear stress of about 1 GPa, and aged them: it put a vacancy (neutral, and +2) or a proton at each O, or a hydride beside each metal atom, relaxed, undid that and relaxed again, and kept any form that was over 0.04 eV lower with no O–O or metal–metal bond. A wider search can still find lower ones. A sputtered or ALD film isn't made so, and its structure may differ.", "known_errors": "In six cells of different compositions, r²SCAN's search for the proton went on with more starts at every O and about 70% more hops, which lowered the lowest site in one, by 0.06 eV. An anneal by a learned potential, of 32 ps at up to 900 K, then led to a deeper site in two, by 0.12 and 0.18 eV (9 and 15% of the long-range barrier), or in all six, by up to 0.5, if changes that span the cell count. None of those cells was of lowered density. Some of a site's depth in a hybrid may be a gain of the film's that r²SCAN lacks. The remaining tests were of defects at single sites in such films. Forms in five compositions were relaxed again in cells eight times as large, in r²SCAN at the lower cutoff and with no new search. Some bare vacancies then gave their electrons to the band, and fell by 0.4 to 1.5 eV (30% of r²SCAN's gap or more), so the small cell can hold forms that a film wouldn't. They were all three neutral ones whose filled level lay within 0.3 eV of the conduction edge, three of 13 from there to 0.7, and seven of nine at +1 within 0.6, but none of 13 deeper forms. With electrons kept at the defect, 39 levels moved by 0.05 eV (root mean square; 4% of that gap), and 81 formation energies by 0.06, but 20 others, in which more than five atoms move over 0.5 Å, by 0.18 (15%). At the same structures, 16 r²SCAN levels differed in VASP by 0.04 eV, and 40 formation energies by 0.07 (root mean squares; 3 and 5% of the gap). From each method's conduction edge, 29 levels lay on average 0.57 eV higher in r²SCAN than in the RPA with G₀W₀'s edge, and 0.40 higher in HSE06 (19 and 14% of G₀W₀'s gap). DD-PBE0's and HISS's differed from the RPA's by 2 and 5% of it (root mean squares), though their gaps are 17% wider. Those tests were made before the hydroxyl was searched at −1. With about twice the starts its energy stayed within 0.05 eV at 17 of 24 sites, fell at six, by up to 0.3 eV (about 25% of r²SCAN's gap), and rose at one, by 0.4. A site then also starts from the whole cell's other minima, which lowered about one in eight, by a median of 0.3 eV and up to 1.2. Others may be missed by as much. In cells eight times as large, 20 forms with two electrons trapped beside one H were relaxed again too. Five of the nine whose filled level lay over r²SCAN's conduction edge or within 0.3 eV of it gave them to the band, but none of 11 deeper ones. With their electrons kept, their levels moved by 0.05 eV (root mean square; 3% of r²SCAN's gap). With the hydroxyl, 13 r²SCAN levels differed in VASP by 0.02 eV (2% of the gap), and 11 lay on average 0.57 eV over the RPA's, HSE06's 0.36 over, DD-PBE0's 0.04 under and HISS's 0.06 over (19, 12, 1 and 2% of G₀W₀'s gap). The correction for images puts its whole charge at the H, which by a model of two point charges lowers its level by about 0.02 eV.", "lab_check": "We found no measured thermodynamic level or formation energy of this defect in an amorphous film, so those and their trends with composition are unchecked. r²SCAN and HSE06 make H a shallow donor in crystalline ZnO, In₂O₃ and β-Ga₂O₃, as H or muonium is observed to be, while DD-PBE0 and HISS put its (+1/−1) level 0.3 eV under β-Ga₂O₃'s conduction edge. In dense amorphous InGaZnO₄ each method makes the lowest H⁺ stabler than the lowest H⁻ up to the conduction edge, in all eight cells, and in HSE06 no neutral atom was stable at any of 58 sites, as measured carriers and muons imply. A hydroxyl beside two trapped electrons, which was searched after that check, is stabler than the cell's lowest H⁺ at the edge in one of them in DD-PBE0 and HISS, and in none in r²SCAN or HSE06. With no bar set, H⁻'s filled level there (at the 50 or so sites where it stood out from the valence band) was on average 27% shallower in HSE06 than a measured state that grows with H but may be OH's, and 3 to 6% deeper in HISS and DD-PBE0. Five of hydrogen's harmonic wavenumbers in crystalline ZnO and In₂O₃ were 5.3% from measured ones in r²SCAN (root mean square, with the stretches' anharmonicity taken out), which just misses our bar of 5%. HSE06's gap of amorphous InGaZnO₄ is 21% under measured ones, and DD-PBE0's and HISS's are 8 to 9% over.", "cell": {"name": "cell 7", "atoms": "In12 Ga36 Zn24 O96", "side_Å": 12.93, "film's_density_g/cm³": 5.48, "defects_per_cm³": "5e+20"}, "table_in_r²SCAN": {"columns": "the O and its metals; and at its lowest minimum, H's distances to that O and to the next in Å, the furthest move of an atom of the film in Å, and the energy. Energies are in eV, over the table's lowest.", "rows": ["72 Ga2Zn 0.993 1.86 0.3 1.54", "73 InGa2Zn 0.973 2.02 1.2 1.41", "74 InGa2 0.968 2.63 0.3 1.17", "75 InGa2 0.978 2.01 0.8 0.93", "76 Ga3 0.980 2.23 0.4 1.45", "77 Ga2Zn 0.978 2.04 1.6 0.62", "78 InGaZn2 0.987 1.92 1.2 0.58", "79 Ga2Zn 0.967 2.32 0.2 1.09", "80 In2Ga 0.987 1.70 1.0 0.44", "81 InGaZn 0.974 2.19 0.3 0.48", "82 GaZn3 0.987 1.70 0.8 0.09", "83 GaZn3 0.990 2.02 0.9 0.81", "84 In2Ga 0.981 1.97 1.4 0.83", "85 InGaZn 0.969 2.50 0.3 0.82", "86 InGaZn 1.008 1.64 0.5 0.00", "87 InZn3 0.998 1.72 2.6 0.59", "88 Ga2Zn 1.047 1.45 0.6 0.93", "89 Ga2Zn 0.985 2.29 0.5 0.75", "90 InZn2 0.972 2.74 0.2 0.06", "91 InGaZn 0.995 1.78 0.7 0.49", "92 Ga2Zn2 0.980 2.07 0.7 1.21", "93 InGaZn2 0.970 2.33 0.8 1.24", "94 InGaZn2 0.975 1.85 0.7 0.59", "95 In2Zn 0.971 2.37 0.3 0.50", "96 Ga2Zn 0.981 1.99 0.5 0.50", "97 InGaZn 0.989 1.87 0.3 0.39", "98 InGa2 0.969 2.45 0.8 0.73", "99 InGaZn 0.998 1.65 0.4 0.25", "100 InGa2 0.976 2.39 0.6 0.82", "101 GaZn2 0.976 2.13 0.6 0.82", "102 Zn4 0.996 1.74 1.0 0.47", "103 Ga2Zn 0.996 1.87 0.6 0.90", "104 Ga2Zn 0.970 2.75 1.0 0.98", "105 InGa2 0.989 1.95 0.6 0.63", "106 In2GaZn 1.008 1.67 0.9 0.68", "107 InGa2 0.975 2.53 0.3 1.07", "108 Ga2Zn 0.993 1.78 0.3 0.88", "109 InGaZn 0.975 2.20 0.3 0.11", "110 InGaZn2 0.992 1.75 1.3 1.08", "111 Ga2Zn 0.999 1.66 0.5 0.81", "112 InGa2Zn 0.989 1.91 0.8 1.53", "113 InGaZn 1.000 1.76 0.3 0.09", "114 InGaZn2 0.987 1.67 0.8 1.11", "115 Ga2 1.037 1.47 0.3 0.24", "116 In2Zn2 1.038 1.48 0.8 0.78", "117 GaZn2 0.974 2.48 0.4 0.79", "118 InGaZn2 1.003 1.65 1.1 0.87", "119 InGa2Zn 0.982 2.04 0.7 1.41", "120 InGa2 1.041 1.54 0.7 0.59", "121 Ga2Zn 1.019 1.63 0.6 0.43", "122 Ga3 1.013 1.64 0.7 0.24", "123 Ga2Zn 1.037 1.50 0.4 0.69", "124 InGaZn2 0.973 2.60 0.6 1.33", "125 InGaZn 1.006 1.70 0.5 0.43", "126 Ga2Zn 0.977 2.34 0.3 0.56", "127 Ga2Zn2 1.009 1.72 0.7 1.20", "128 Ga2Zn 0.973 1.89 0.2 0.89", "129 Ga3 0.984 2.33 0.4 1.20", "130 InGaZn2 0.994 1.73 0.6 0.68", "131 InGa2Zn 0.975 2.13 0.4 1.00", "133 Ga2Zn 0.985 1.91 0.7 0.10", "134 Ga2Zn 0.978 2.20 0.3 1.07", "135 In2Zn 0.986 1.76 0.8 0.13", "136 In2Ga 0.981 1.81 0.8 0.25", "137 In2Ga 0.973 2.16 0.4 0.53", "138 Ga2Zn 1.019 1.49 0.9 0.70", "139 GaZn2 0.968 2.24 0.7 0.68", "140 GaZn2 1.016 1.59 0.4 0.67", "141 InGa2Zn 0.986 1.82 0.7 1.41", "142 InGa2 0.975 2.18 0.5 1.15", "143 InGaZn 0.980 2.17 0.4 0.90", "144 GaZn2 1.022 1.60 0.5 0.45", "145 InGa2 1.036 1.47 0.6 0.90", "146 Ga3 1.027 1.60 0.3 0.59", "147 InGa2 0.983 1.76 0.6 0.46", "148 InGa2 0.991 1.81 0.3 0.90", "149 Ga2Zn 0.988 1.66 1.1 0.66", "150 Ga2Zn 0.974 1.81 0.5 0.99", "151 InGa2 0.992 2.06 0.3 0.80", "152 Ga3Zn 0.969 2.32 0.6 0.86", "153 Ga2Zn 1.004 1.70 0.8 1.21", "154 InZn2 0.974 1.98 1.1 0.57", "155 Ga3Zn 0.983 1.78 0.9 1.02", "156 Ga3 0.973 2.41 0.3 0.82", "157 Ga2Zn 0.971 2.46 0.2 1.40", "158 InGaZn 0.989 1.88 0.5 0.82", "159 In2Zn2 1.003 1.59 0.8 0.16", "160 InGa2 0.968 2.75 0.4 1.23", "161 Ga2Zn 0.990 2.22 0.4 1.12", "162 InGaZn 0.980 1.83 0.8 0.59", "163 InZn3 0.970 2.35 0.6 0.64", "164 InGa2 1.015 1.66 0.4 1.05", "165 Ga3 1.019 1.48 0.8 0.93", "166 Ga3 0.981 2.16 0.4 0.80", "167 Ga2Zn 0.976 2.48 0.3 1.09"], "mean_eV": 0.77, "standard_deviation_eV": 0.36, "mean_by_metals_eV": {"InGaZn": "0.45 at 12 sites", "In2Ga": "0.51 at 4 sites", "GaZn2": "0.68 at 5 sites", "Ga3": "0.86 at 7 sites", "Ga2Zn": "0.87 at 23 sites", "InGa2": "0.89 at 14 sites", "InGaZn2": "0.93 at 8 sites", "InGa2Zn": "1.35 at 5 sites"}}, "O_on_which_no_minimum_was_kept": {"Ga3": 1}, "cell's_gap_eV": {"r²SCAN": 1.64, "HSE06": 2.83, "DD-PBE0": 3.98, "HISS": 3.75, "HSE06, relaxed": 2.88}, "lowest_at_charge_+1": [{"site": "O 86 (InGaZn)", "its_metals_in_the_perfect_film_(and_how_many_O_each_has)": "Ga at 1.82 Å (4 O), Zn at 2.04 Å (4 O), In at 2.07 Å (5 O)", "hydrogen_is": "a hydroxyl", "hydrogen": [{"nearest_O_Å": 1.008, "next_O_Å": 1.64, "between_those_O_Å": 2.63, "nearest_O's_metals": "Ga at 1.88 Å (4 O), In at 2.14 Å (5 O)", "Bader_charge_e": 0.64}], "H's_wavenumbers_cm⁻¹": [2876, 1212, 984], "film's_change": {"furthest_move": "O by 0.48 Å", "bonds_broken": "1 Zn–O"}, "atoms_within_3.5_Å_xyz": "H 0.00 0.00 0.00; O 0.69 0.73 0.06; O -1.17 -1.12 0.29; Ga -0.13 2.39 0.37; In 2.31 0.36 -1.27; In -0.48 -1.29 2.31; O 2.27 -1.65 -0.75; Ga -1.40 -2.47 -0.95; O 0.93 0.39 -2.90; O 1.14 -0.08 2.92; O -1.11 2.87 -1.13; Zn -3.21 -0.77 0.06; O -0.65 2.48 2.08; Zn 2.71 0.66 1.99; O 0.92 -2.85 1.70", "formation_energy_eV": {"r²SCAN": -0.74, "HSE06": -0.49, "DD-PBE0": 0.0, "HISS": -0.09, "HSE06, relaxed": -0.47}}, {"site": "O 90 (InZn2)", "its_metals_in_the_perfect_film_(and_how_many_O_each_has)": "Zn at 1.90 Å (4 O), Zn at 1.91 Å (4 O), In at 2.06 Å (5 O)", "hydrogen_is": "a hydroxyl", "hydrogen": [{"nearest_O_Å": 0.972, "next_O_Å": 2.74, "between_those_O_Å": 3.66, "nearest_O's_metals": "Zn at 2.07 Å (4 O), Zn at 2.11 Å (4 O), In at 2.25 Å (6 O)", "Bader_charge_e": 0.59}], "H's_wavenumbers_cm⁻¹": [3662, 915, 729], "film's_change": {"furthest_move": "In by 0.23 Å"}, "atoms_within_3.5_Å_xyz": "H 0.00 0.00 0.00; O -0.33 -0.69 -0.60; Zn -1.82 -1.55 0.62; Zn 1.09 -2.20 -0.52; In -0.63 0.27 -2.62; O 1.78 1.36 1.57; O -1.36 2.27 0.87; O -1.79 -0.30 2.13; O 2.09 -1.93 1.07; O -1.40 2.17 -1.88; Zn 2.13 -0.45 2.35; Ga -2.62 2.17 -0.48; O -0.84 -2.75 1.93", "formation_energy_eV": {"r²SCAN": -0.69, "HSE06": -0.44, "DD-PBE0": 0.03, "HISS": -0.09, "HSE06, relaxed": -0.41}}, {"site": "O 113 (InGaZn)", "its_metals_in_the_perfect_film_(and_how_many_O_each_has)": "Ga at 1.81 Å (4 O), Zn at 1.97 Å (4 O), In at 2.08 Å (5 O)", "hydrogen_is": "a hydroxyl", "hydrogen": [{"nearest_O_Å": 1.0, "next_O_Å": 1.76, "between_those_O_Å": 2.71, "nearest_O's_metals": "Ga at 1.90 Å (4 O), In at 2.27 Å (5 O), Zn at 2.27 Å (4 O)", "Bader_charge_e": 0.63}], "H's_wavenumbers_cm⁻¹": [3077, 1075, 936], "film's_change": {"furthest_move": "O by 0.26 Å"}, "atoms_within_3.5_Å_xyz": "H 0.00 0.00 0.00; O -0.73 -0.64 0.24; O 1.31 1.14 0.27; Ga -0.97 -2.09 -0.96; In -0.02 -0.88 2.37; Ga 0.41 2.75 0.42; Zn -2.96 -0.34 -0.04; O 1.22 -2.36 1.45; In 2.74 0.79 -1.22; O 2.79 -1.24 -0.77; O -0.10 -1.97 -2.53; O 1.35 0.80 -2.84; O -1.75 0.16 2.88; O 1.58 0.30 3.00; O -0.60 3.20 -1.08; O -3.09 1.50 -0.60", "formation_energy_eV": {"r²SCAN": -0.66, "HSE06": -0.44, "DD-PBE0": 0.02, "HISS": -0.12, "HSE06, relaxed": -0.42}}], "lowest_H⁻_at_charge_−1,_from_143_starts": [{"hydrogen_is": "H on metal", "hydrogen": [{"nearest_O_Å": 2.351, "its_metals": "In at 1.73 Å (5 O)", "Bader_charge_e": -0.37}], "H's_wavenumbers_cm⁻¹": [1784, 589, 494], "film's_change": {"furthest_move": "O by 0.51 Å", "move_over_0.5_Å": "1 O", "bonds_made": "1 Zn–O"}, "atoms_within_3.5_Å_xyz": "H 0.00 0.00 0.00; In -0.02 -0.10 1.72; O 1.13 -0.42 -2.02; Zn -2.61 0.21 -0.47; O -2.31 0.15 1.45; O 0.35 2.70 -0.32; In 1.61 1.60 -1.62; O -1.99 -0.73 -2.04; O 0.54 -2.53 1.51; Ga -0.49 -0.25 -3.04; Ga 1.90 -2.02 -1.53; O 2.02 -0.15 2.44; O -0.22 1.66 -2.76; O 0.04 2.06 2.59", "formation_energy_eV": {"r²SCAN": 0.54, "HSE06": 0.3, "DD-PBE0": -0.22, "HISS": -0.18, "HSE06, relaxed": 0.27}}, {"hydrogen_is": "H on metal", "hydrogen": [{"nearest_O_Å": 2.511, "its_metals": "Ga at 1.55 Å (3 O)", "Bader_charge_e": -0.41}], "H's_wavenumbers_cm⁻¹": [1977, 620, 566], "film's_change": {"furthest_move": "Ga by 0.83 Å", "move_over_0.5_Å": "1 Ga", "bonds_broken": "1 Ga–O"}, "atoms_within_3.5_Å_xyz": "H 0.00 0.00 0.00; Ga -0.81 0.35 -1.28; O 1.37 0.61 2.01; Ga 1.96 -0.95 1.35; O -2.41 -0.69 -1.19; O -1.66 1.98 -1.04; O 0.99 -2.45 0.90; O 0.22 0.02 -2.79; O 2.72 -0.94 -0.34; Zn -0.37 0.39 2.91; Zn 1.65 -2.59 -1.02; Zn 2.04 2.25 1.29; O -1.08 2.17 2.28; In -1.05 3.16 0.46; Zn -1.96 -2.60 -0.96; O 0.98 3.26 -0.01; O -1.07 -1.67 2.82; O -0.20 -3.03 -1.72", "formation_energy_eV": {"r²SCAN": 0.82, "HSE06": 0.68, "DD-PBE0": 0.22, "HISS": 0.32, "HSE06, relaxed": 0.65}}], "level_(+1/−1)_with_H⁻_alone_at_−1,_from_the_conduction_edge_eV": {"r²SCAN": 0.64, "HSE06": 0.39, "DD-PBE0": -0.11, "HISS": -0.03, "HSE06, relaxed": 0.37}, "methods_agree_on_its_sign": false, "lowest_hydroxyls_beside_two_trapped_electrons_at_charge_−1,_from_384_starts": [{"hydrogen_is": "a hydroxyl", "hydrogen": [{"nearest_O_Å": 0.975, "next_O_Å": 2.3, "between_those_O_Å": 3.26, "nearest_O's_metals": "Ga at 1.92 Å (4 O), Ga at 1.95 Å (5 O)", "Bader_charge_e": 0.61}], "trapped_electrons": {"of_the_highest_filled_level": "In with 3 O has 25% (and gains 0.72 e), In with 4 O has 14% (and gains 0.42 e)", "closest_of_those_metals": "In–In at 2.90 Å, against 3.72 in the perfect film"}, "H's_wavenumbers_cm⁻¹": [3584, 997, 735], "film's_change": {"furthest_move": "O by 1.67 Å", "move_over_0.5_Å": "2 O and 1 In", "bonds_broken": "3 In–O and 1 Zn–O", "bonds_made": "2 Ga–O and 2 Zn–O"}, "atoms_within_3.5_Å_xyz": "H 0.00 0.00 0.00; O 0.61 0.01 0.76; O -1.54 0.37 -1.67; Ga -0.20 -0.74 2.34; Ga 2.26 -0.97 0.44; O 1.17 -2.07 -0.82; Zn -0.54 -2.81 -0.11; O -1.15 -2.11 1.60; Zn -0.10 2.33 1.98; O -0.89 0.81 2.89; O 0.86 1.00 -2.89; In 1.22 -1.15 -2.85; O 3.25 -0.28 -0.98; Ga -3.23 0.58 -1.17", "formation_energy_eV": {"r²SCAN": 0.07, "HSE06": -0.19, "DD-PBE0": -0.62, "HISS": -0.29, "HSE06, relaxed": -0.23}}, {"hydrogen_is": "a hydroxyl", "hydrogen": [{"nearest_O_Å": 0.973, "next_O_Å": 1.79, "between_those_O_Å": 2.74, "nearest_O's_metals": "In at 2.15 Å (6 O), Zn at 2.16 Å (5 O), In at 2.62 Å (4 O)", "Bader_charge_e": 0.57}], "trapped_electrons": {"of_the_highest_filled_level": "In with 4 O has 22% (and gains 0.63 e), In with 4 O has 16% (and gains 0.48 e)", "closest_of_those_metals": "In–In at 2.69 Å, against 4.19 in the perfect film"}, "H's_wavenumbers_cm⁻¹": [3548, 1062, 695], "film's_change": {"furthest_move": "In by 1.48 Å", "move_over_0.5_Å": "1 In, 7 O and 1 Zn", "bonds_broken": "2 In–O and 1 Zn–O", "bonds_made": "2 In–O and 3 Zn–O"}, "atoms_within_3.5_Å_xyz": "H 0.00 0.00 0.00; O -0.44 0.85 0.19; O 0.99 -1.49 0.12; Ga -0.38 -2.15 -1.05; Zn -1.48 0.30 2.01; In 0.95 2.20 -0.76; Ga 1.14 -1.38 2.00; O 0.28 -1.21 -2.52; O 2.35 0.72 -1.37; O -0.68 -1.57 2.25; Ga 2.60 -0.96 -0.63; O -2.15 -1.77 -0.93; In -2.90 0.79 -0.68; O -0.39 1.96 2.72; O 2.21 2.34 1.11; O -3.23 -0.17 1.12; O 0.35 1.78 -2.94", "formation_energy_eV": {"r²SCAN": 0.13, "HSE06": -0.1, "DD-PBE0": -0.55, "HISS": -0.32, "HSE06, relaxed": -0.16}}, {"hydrogen_is": "a hydroxyl", "hydrogen": [{"nearest_O_Å": 0.985, "next_O_Å": 1.87, "between_those_O_Å": 2.75, "nearest_O's_metals": "In at 2.15 Å (6 O), Zn at 2.29 Å (5 O), In at 2.45 Å (4 O)", "Bader_charge_e": 0.6}], "trapped_electrons": {"of_the_highest_filled_level": "In with 4 O has 34% (and gains 0.83 e)"}, "H's_wavenumbers_cm⁻¹": [3392, 1180, 751], "film's_change": {"furthest_move": "O by 0.58 Å", "move_over_0.5_Å": "1 O", "bonds_broken": "1 In–O", "bonds_made": "1 Zn–O"}, "atoms_within_3.5_Å_xyz": "H 0.00 0.00 0.00; O 0.45 -0.80 -0.37; O -1.44 1.18 -0.08; O 0.73 -0.09 2.21; Zn -0.40 -1.77 1.52; In 2.10 0.24 -1.29; O 0.95 2.06 -1.26; In -1.67 -1.40 -1.43; Ga -0.89 2.27 -1.46; O -2.10 -2.16 0.61; Ga 2.54 -0.17 2.26; O 3.33 0.37 0.63; Ga -3.07 1.42 0.58", "formation_energy_eV": {"r²SCAN": 0.31, "HSE06": 0.07, "DD-PBE0": -0.37, "HISS": -0.16, "HSE06, relaxed": -0.08}, "notes": ["Here, in r²SCAN and HSE06, the highest filled level lies over the conduction edge or within 0.3 eV of it, so in a larger cell the band may take its electrons.", "Converging it again in HSE06 moved an atom by 0.7 Å, to another structure, whose energy is the one given."]}], "that_level_with_the_lower_of_H⁻_and_a_hydroxyl_beside_two_trapped_electrons_eV": {"r²SCAN": 0.41, "HSE06": 0.15, "DD-PBE0": -0.31, "HISS": -0.1, "HSE06, relaxed": 0.12}, "methods_agree_on_that_one's_sign": false, "notes": ["The defect was undone at 29 minima of charge +1, and the film gained under 0.05 eV at each."], "run_times": ["rough r²SCAN relaxations of a search, in our DFT code, 52 runs (169 atoms): 264 to 589 s each on 8 vCPUs (AMD EPYC, Intel Xeon).", "rough r²SCAN relaxations of a search, in our DFT code, 21 runs (168 to 169 atoms): 10 to 60 s each on one H200.", "r²SCAN single points at the search's sites, with the search for lower states, in our DFT code, 3 runs (169 atoms): 78 to 110 s each on one H200.", "r²SCAN single points at the search's sites, with the search for lower states, in our DFT code (169 atoms): 91 s on one H100.", "r²SCAN relaxation and single point, in our DFT code, 10 runs (168 to 169 atoms): 12 to 20 s each on one H200.", "single points in HSE06, DD-PBE0, HISS, with the search for lower states, in our DFT code, 20 runs (168 to 169 atoms): 36 to 64 s each on one H200.", "HSE06 relaxation and single point, in our DFT code, 11 runs (168 to 169 atoms): 20 to 30 s each on one H200.", "single points in r²SCAN, HSE06, DD-PBE0, HISS, with the search for lower states, in our DFT code (168 atoms): 137 s on one H200.", "single points in HSE06, with the search for lower states, in our DFT code (168 atoms): 41 s on one H200.", "the whole cell's rough r²SCAN force constants, by finite differences, in our DFT code, 16 runs (169 atoms): 118 to 167 s each on one H200.", "r²SCAN relaxation and single point, in our DFT code (169 atoms): 14 s on one H100.", "r²SCAN saddle search and single point, in our DFT code, 9 runs (169 atoms): 13 to 21 s each on one H200.", "HSE06 saddle search and single point, in our DFT code, 8 runs (169 atoms): 26 to 45 s each on one H200.", "HSE06 saddle search and single point, in our DFT code, 2 runs (169 atoms): 33 to 38 s each on one H100.", "the whole cell's rough r²SCAN force constants, by finite differences, in our DFT code, 2 runs (169 atoms): 127 to 164 s each on one H100.", "the molecule H₂ in each method, in our DFT code (2 atoms): 68 s on one H200.", "r²SCAN saddle search and single point, in our DFT code (169 atoms): 540 s on 8 vCPUs (Intel Xeon).", "single points in HSE06, DD-PBE0, HISS, with the search for lower states, in our DFT code, 4 runs (169 atoms): 43 to 45 s each on one H100.", "r²SCAN force constants by finite differences, in our DFT code, 10 runs (169 atoms): 11 to 28 s each on one H200.", "rough r²SCAN relaxations of a search, in our DFT code, 102 runs (168 to 169 atoms): 98 to 3,458 s each on 4 vCPUs (AMD EPYC, Intel Xeon).", "r²SCAN relaxation and single point, in our DFT code, 3 runs (169 atoms): 186 to 784 s each on 8 vCPUs (AMD EPYC, Intel Xeon).", "HSE06 relaxation and single point, in our DFT code, 3 runs (169 atoms): 25 to 38 s each on one H100.", "r²SCAN force constants by finite differences, in our DFT code, 3 runs (169 atoms): 388 to 1,062 s each on 8 vCPUs (AMD EPYC, Intel Xeon)."]}